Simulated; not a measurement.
{"formula": "Ba2IrAu3Sn4", "space_group": "P-4m2", "property": "optical response and colour of a metal", "method": {"name": "r²SCAN", "program": "dft", "known_error": "In our tests on 21 metals, its reflectance near 633 nm missed the measured one by 4 percentage points in the median, but by 19 to 28 in copper, TiN and AuAl₂, and in an earlier test by 38 in VN."}, "notes": ["The spectrum is that of independent particles, without local fields or spin–orbit coupling. The free electrons' damping isn't calculated, but taken as 0.1 eV. The transitions between bands are smeared by 0.1 eV, and their lifetimes, which would smooth peaks and dips, are left out.", "A reflectance is a flat surface's at normal incidence, and the colour is that of its mirror reflection in daylight. They and ε are means over polarisations. The film is free-standing and has that mean ε, and the sunlight is AM1.5G. The sphere is far smaller than the wavelength, and a value for a range is a mean over photon energy.", "r²SCAN puts the filled d bands of Au too high, so any transitions from them begin too low, in a true metal by some tenths of an eV.", "The lowest plasmon is taken as the first energy at which ε₁ rises through zero with an ε₂ under 2, or under 5 if that zero is sharp. The strongest peak of energy loss can lie far higher. Over 8 eV ε₁ often grazes zero, so the plasmon can be many eV wide, and another zero could have counted. Its energy hasn't been tested against measurement."], "values": {"unscreened_plasma_energy_of_free_electrons_eV": 4.45, "least_unscreened_plasma_energy_over_polarisations_eV": 2.7, "polarisation_of_plasmon_and_onset": "across c", "lowest_plasmon_eV": 11.42, "interband_onset_eV": null, "reflectance_percent": {"450 nm": 45, "550 nm": 52, "633 nm": 60, "650 nm": 62}, "permittivity_at_633_nm": {"ε1": -7.9, "ε2": 12}, "interband_ε2": {"0.5 eV": 41, "0.75 eV": 31, "1 eV": 33, "1.25 eV": 31, "1.5 eV": 21, "2 eV": 11, "3 eV": 9.2, "5 eV": 6.8}, "plasmonic_quality_−ε1/ε2_at_633_nm": 0.64, "colour_CIELAB": {"L*": 78, "a*": 3, "b*": 8, "C*": 8}, "sunlight_absorbed_by_an_opaque_piece_percent": 40, "daylight_through_a_10_nm_film_percent": 39, "width_of_hyperbolic_range_eV": 0.0, "absorption_of_a_small_sphere_in_water_um2_per_um3": {"400 to 700 nm": 23, "700 to 1350 nm": 5.7}, "mean_interband_ε2_from_800_to_2500_nm": 30}, "structure": {"cell": {"a": 4.785, "c": 11.17}, "sites": [["Ba", "2g", 0, 0.5, 0.2426], ["Ir", "1a", 0, 0, 0], ["Au", "1b", 0.5, 0.5, 0], ["Au", "2g", 0, 0.5, 0.6357], ["Sn", "1c", 0.5, 0.5, 0.5], ["Sn", "1d", 0, 0, 0.5], ["Sn", "2g", 0, 0.5, 0.8853]], "relaxed_in": "r²SCAN", "starting_structure": "a calculated one from the Alexandria database"}, "ground_state": {"method": "r²SCAN", "program": "dft", "energy_above_hull_meV_per_atom": 56, "magnetic_order": "none"}, "notes_on_the_results": {"notes": ["The free electrons' plasma energy is 4.45 eV (5.1 across c and 2.7 along c). The plasmon is given for light polarised across c, where the crystal conducts best. That polarisation's ε₁ first rises through zero at 4.85 eV, but with an ε₂ of 5.7 that is too damped to count as a plasmon. The lowest zero that is sharp, or has little loss, is the plasmon at 11.42 eV.", "For light polarised across c, the ε₂ of the transitions between bands is already over 1 at 0.3 eV, the lowest energy that is looked at, so no onset is given. A clear window, in which it stays under 1 just above the plasmon, is looked for only where the plasmon lies under 5 eV.", "At 633 nm, by axis, ε is −11 + 14i across c and −1.8 + 9.6i along c. Depending on the polarisation, it reflects 67% across c and 46% along c, a contrast of 21 points.", "The absorption of a small sphere of it in water has no strong, clear peak between 0.5 and 5 eV, but rises to 62 μm² per μm³ by 5 eV. The sphere's plasmon needs ε₁ near −3.5 and a small ε₂.", "From 2.06 eV to 4.57 eV, ε₁ is negative for one polarisation and positive for another, and that is the widest of several such stretches. But to count as hyperbolic it has to be larger in size than ε₂ in both, and no such range is 0.05 eV wide. Within that stretch it comes nearest at 2.44 eV, where ε is −5.4 + 8.5i across c and 5.3 + 8.9i along c."]}, "run_times": {"this_property": ["r²SCAN single point with independent-particle optics (10 atoms, 256 k-points, 128-point k-mesh for the optics, 164 bands, k·p interpolation between the k-points): 3.8 min on 4 vCPUs (Intel Xeon)."]}}